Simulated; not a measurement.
{"formula": "LaYTe3", "space_group": "Cmcm", "property": "point defect", "of": {"defect": "Mg on Y's site"}, "method": {"name": "HSE06 supercell at one k-point, with the atoms held where r²SCAN+rVV10 left them after a search in PBEsol, and corrected for its size", "program": "VASP 6.6.1, with our DFT code for the band gap and the permittivities, and pydefect 0.10.1 for the correction"}, "notes": ["Charges from +1 to −1 were calculated, in a supercell of 50 atoms whose images lie 10.9 Å apart. There, at one mean-value k-point, away from Γ, VASP relaxed eight defect structures with PBEsol, and then, with r²SCAN+rVV10, the best at each charge that the defect held. A relaxation stops, often at its first step in the second functional, once it is predicted to gain under 4 meV more in the first or 8 meV in the second, and that gain is counted. One that runs out of steps may have up to 50 meV left. The size correction (after Kumagai and Oba) uses a static permittivity of 17 to 20 by axis.", "Only the nearest neighbours are listed, so longer bonds may be left out.", "A shallow level's depth isn't the hybrid's own, since the model takes its mass and permittivity from the study in r²SCAN.", "The remaining notes are on the crystal's structure and ground state.", "With spin–orbit coupling a gap in r²SCAN+rVV10 is usually too narrow, so it needn't be nearer the real one than the gap without."], "caution": "Some of these results are doubtful; see the notes after them.", "structure": {"cell": {"a": 4.362, "b": 14.216, "c": 10.85}, "sites": [["La", "4c", 0, 0.25, 0.25], ["Y", "4a", 0, 0, 0], ["Te", "4c", 0, 0.9134, 0.25], ["Te", "8f", 0, 0.3549, 0.562]], "relaxed_in": "r²SCAN+rVV10", "starting_structure": "a calculated one from the Alexandria database"}, "values": {"host_band_gap_eV": 0.57, "stable_charges": [0, -1], "transition_levels": [{"charges": "0/-1", "above_valence_band_eV": 0.02, "below_conduction_band_eV": 0.55, "kind": "shallow acceptor"}]}, "ground_state": {"method": "r²SCAN+rVV10", "program": "our DFT code", "energy_above_hull_meV_per_atom": 5, "magnetic_order": "none"}, "notes_on_the_results": {"notes": ["VASP then ran HSE06 on two of the defect's structures and on the perfect cell, with the atoms held. Those are the states that were stable in r²SCAN or might become so, and the hybrid hasn't tested any other charge. The valence-band top is the perfect cell's highest level, moved by r²SCAN's step from its k-point to the true top, and the gap of 0.6 eV is HSE06's by our DFT code. These values leave out spin–orbit coupling, which narrows the ground state's gap by 0.17 eV.", "As the Fermi level rises through the gap, the defect's charge goes from 0 to −1. (0/−1) is shallow: no deeper state of its hole was found, and a hydrogen-like model with a calculated band mass of 0.44 free-electron masses binds it by roughly 0.017 eV. No positive state was found to be stable in the gap.", "Counting from the valence-band top, the study from r²SCAN+rVV10's energies, in the same gap, has (0/−1) shallow, about 0.017 eV from the valence-band top by a hydrogen-like model.", "At a charge of −1, it has 6 Te at 2.86 to 3.08 Å, where Y had 6 Te at 2.98 to 3.08 Å.", "In HSE06 some of the charge is in a band at a charge of 0, so that state is left out.", "Much of the conduction-band bottom lies on La, whose 4f levels r²SCAN+rVV10 misplaces, so the defect's levels are less sure than usual.", "These further numbers aren't settled. A state at a charge of 0 isn't counted, since some of the charge is in a band. If it is counted, then by HSE06's own states, at 0 and −1, (0/−1) lies 0.07 eV inside the valence band. The energy of so spread a hole depends on the cell. At its one k-point, the perfect crystal's highest filled level lies 0.28 eV below the valence-band top, and the hole gains up to 0.08 eV by exchange with itself.", "The remaining notes are on the crystal's structure and ground state.", "In r²SCAN+rVV10, a gap as narrow as this crystal's is often half the real one, or less."], "on_the_method": {"known_error": "Only two deep acceptors' levels were checked, which were 0.06 and 0.13 eV deeper than measured."}}, "run_times": {"this_property": ["Our DFT code, r²SCAN single point, 2 runs (10 atoms): 12 s (48 k-points) and 18 s (108 k-points) on 4 vCPUs (AMD EPYC).", "Our DFT code, r²SCAN single point with band energies (10 atoms, 80 k-points, bands at 102 k-points): 14 s on 16 vCPUs (AMD EPYC).", "Our DFT code, r²SCAN single point with band energies (10 atoms, 80 k-points, bands at 19 k-points): 16 s on 4 vCPUs (AMD EPYC).", "Our DFT code, HSE06 single point with band energies (10 atoms, 48 k-points, bands at 1 k-point): 4.0 min on 16 vCPUs (AMD EPYC).", "Our DFT code, r²SCAN single point with band energies (10 atoms, 81 k-points, bands at 4 k-points): 12 s on 4 vCPUs (AMD EPYC).", "Our DFT code, r²SCAN DFPT Γ-point phonons, permittivity and Born charges with their ground state (10 atoms, 108 k-points, further k-points of its own for the field's response): 1.9 min on 16 vCPUs (AMD EPYC).", "pydefect, finite-size charge corrections, 8 runs: 2 to 3 s each on 4 vCPUs (AMD EPYC), summing to 20 s.", "Its runs, timed or not, include those on the perfect crystal, and the semilocal search for the defect's structures."]}}